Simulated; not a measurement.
{"formula": "TiTaN2", "space_group": "P4/mmm", "property": "dilute substitutional solute", "of": {"solute": "Cu"}, "method": {"name": "r²SCAN supercell, relaxed in a fixed cell and corrected for its strain", "program": "dft", "known_error": "In pure non-magnetic metals, plain r²SCAN missed 22 measured heats of solution by 0.13 eV on average and up to 0.5, 32 changes of volume by 0.6 Å³ and up to 3.8, with transition metals' the worst, and 18 bindings with a vacancy by 0.07 eV and up to 0.2, and all three heats at saturation were 0.3 to 0.7 eV too high; no compound was checked."}, "notes": ["One atom of Cu took the place of one of Ta or Ti or N in a supercell of 72 atoms that repeats every 9.6 Å, and the atoms were relaxed in the fixed cell. Each of four unlike sites was calculated.", "No site between the atoms was calculated. Each relaxation kept its starting symmetry, so a lower form with less would have been missed. Zero-point motion and the entropy of vibrations are left out.", "An element's sites are numbered in the order in which the structure lists them.", "The values leave out spin–orbit coupling."], "structure": {"cell": {"a": 3.061, "c": 4.31}, "sites": [["Ti", "1a", 0, 0, 0], ["Ta", "1d", 0.5, 0.5, 0.5], ["N", "1b", 0, 0, 0.5], ["N", "1c", 0.5, 0.5, 0]], "relaxed_in": "r²SCAN", "starting_structure": "an ordered model of a disordered alloy, made by putting other elements into a structure from the Materials Project or the Crystallography Open Database and relaxing it with the learned potential PET-OMat"}, "values": {"replaces": "Ta", "heat_of_solution_from_its_element_eV": 0.32, "chemical_potential_of_the_replaced_atom_for_that_heat_from_its_element_eV": -1.56, "heat_of_solution_at_saturation_eV": 0.32, "change_of_volume_Å3_per_solute_atom": -1.3}, "ground_state": {"method": "r²SCAN", "program": "dft", "energy_above_hull_meV_per_atom": 154, "magnetic_order": "none"}, "notes_on_the_results": {"notes": ["Its heat of solution on Ta is 0.32 eV, counted from fcc Cu (space group Fm-3m). That is for the growth of the host that favours the solute most, with a chemical potential, counted from the element at 0 K, of −1.56 eV for Ta, in equilibrium with solid TiN from the Materials Project and solid TiTa₉N₁₂ from our own calculations. It would be 0.96 eV on Ti, 3.29 eV on N2 and 3.54 eV on N1, in the growth that favours each. So those differences aren't site preferences. In a growth in which the host is poorest in Ta, the Cu prefers the site of Ta to that of Ti by 0.64 eV. In a growth in which the host is poorest in Ti, the Cu prefers the site of Ta to that of Ti by 0.64 eV. In a growth in which the host is poorest in N, the Cu prefers the site of Ta to that of Ti by 0.64 eV. None of the compounds of Cu that were calculated would form first in that growth, so the heat at saturation is the same. The higher that is, the less dissolves. The host lies 154 meV per atom above its competing phases, which set the chemical potentials. Its own atoms' are on average that much higher, and one element's may be several times that, which would shift the heats.", "Relaxing moves the nearest atoms: 6 N by 0.05 Å outwards on average. By the cell's stress and the host's bulk modulus, each atom of Cu would shrink the crystal by 1.3 Å³, or 13% of a mean atom's volume. The Cu has next to no moment."]}, "run_times": {"this_property": ["Choice of a supercell: 3 s on 16 vCPUs (AMD EPYC).", "r²SCAN single point, 15 runs: from 15 s (4 atoms, 3,888 k-points) to 3.6 min (72 atoms, 6×6×6 k-mesh) on 16 vCPUs (AMD EPYC), summing to 30 min.", "r²SCAN relaxation in a fixed cell, 8 runs (72 atoms, 3×3×3 k-mesh): from 57 s (7 steps) to 2.1 min (13 steps) on 16 vCPUs (AMD EPYC), summing to 11 min.", "Together these used 11 vCPU-hours.", "Its runs, timed or not, include those on the perfect crystal, but not any shared ones behind its elements' energies and its competing phases."]}}